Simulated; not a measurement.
{"formula": "Ba2Cu4SnSb3", "space_group": "P-4m2", "property": "optical response and colour of a metal", "method": {"name": "r²SCAN", "program": "dft", "known_error": "In our tests on 21 metals, its reflectance near 633 nm missed the measured one by 4 percentage points in the median, but by 19 to 28 in copper, TiN and AuAl₂, and in an earlier test by 38 in VN."}, "notes": ["The spectrum is that of independent particles, without local fields or spin–orbit coupling. The free electrons' damping isn't calculated, but taken as 0.1 eV. The transitions between bands are smeared by 0.1 eV, and their lifetimes, which would smooth peaks and dips, are left out.", "A reflectance is a flat surface's at normal incidence, and the colour is that of its mirror reflection in daylight. They and ε are means over polarisations. The film is free-standing and has that mean ε, and the sunlight is AM1.5G. The sphere is far smaller than the wavelength, and a value for a range is a mean over photon energy. The dip is the lowest clear local minimum from 390 to 750 nm, and its place is only rough.", "r²SCAN puts the filled d bands of Cu too high, so any transitions from them begin too low, in a true metal by some tenths of an eV.", "The lowest plasmon is taken as the first energy at which ε₁ rises through zero with an ε₂ under 2, or under 5 if that zero is sharp. The strongest peak of energy loss can lie far higher. Over 8 eV ε₁ often grazes zero, so the plasmon can be many eV wide, and another zero could have counted. Its energy hasn't been tested against measurement.", "The remaining notes are on the crystal's structure and ground state.", "r²SCAN puts grey tin, the reference for Sn, about 0.1 eV per atom too far below white tin, the metal (against the real difference in Mehl et al., arXiv:2010.07168). So a metal's formation energy can be about 0.1 eV too high for each Sn atom, as our fit to measured intermetallics also finds, with a wide scatter. That changes its energy above the hull only where elemental Sn is a competing phase."], "structure": {"cell": {"a": 4.655, "c": 10.863}, "sites": [["Ba", "2g", 0, 0.5, 0.2376], ["Cu", "1a", 0, 0, 0], ["Cu", "1b", 0.5, 0.5, 0], ["Cu", "2g", 0, 0.5, 0.6305], ["Sn", "1c", 0.5, 0.5, 0.5], ["Sb", "1d", 0, 0, 0.5], ["Sb", "2g", 0, 0.5, 0.875]], "relaxed_in": "r²SCAN", "starting_structure": "a calculated one from the Alexandria database"}, "values": {"unscreened_plasma_energy_of_free_electrons_eV": 2.97, "least_unscreened_plasma_energy_over_polarisations_eV": 2.07, "polarisation_of_plasmon_and_onset": "across c", "lowest_plasmon_eV": 12.14, "interband_onset_eV": null, "reflectance_percent": {"450 nm": 45, "550 nm": 39, "633 nm": 36, "650 nm": 36}, "permittivity_at_633_nm": {"ε1": 6.2, "ε2": 7.9}, "dip_in_reflectance": {"wavelength_nm": 650, "reflectance_percent": 36}, "interband_ε2": {"0.5 eV": 100, "0.75 eV": 31, "1 eV": 16, "1.25 eV": 8.2, "1.5 eV": 7.0, "2 eV": 8.2, "3 eV": 15, "5 eV": 7.0}, "colour_CIELAB": {"L*": 69, "a*": 0, "b*": -7, "C*": 7}, "sunlight_absorbed_by_an_opaque_piece_percent": 49, "daylight_through_a_10_nm_film_percent": 37, "width_of_hyperbolic_range_eV": 0.0, "absorption_of_a_small_sphere_in_water_um2_per_um3": {"400 to 700 nm": 14, "700 to 1350 nm": 10}, "mean_interband_ε2_from_800_to_2500_nm": 24}, "ground_state": {"method": "r²SCAN", "program": "dft", "energy_above_hull_meV_per_atom": 5, "magnetic_order": "none"}, "notes_on_the_results": {"notes": ["The free electrons' plasma energy is 2.97 eV (3.3 across c and 2.1 along c). The plasmon is given for light polarised across c, where the crystal conducts best. That polarisation's ε₁ first rises through zero at 1.80 eV, but with an ε₂ of 8.6 that is too damped to count as a plasmon. The lowest zero that is sharp, or has little loss, is the plasmon at 12.14 eV.", "Up to 8 eV, the mean ε₂ of the transitions between bands has a local peak of 16 at 2.8 eV. For light polarised across c, the ε₂ of the transitions between bands is already over 1 at 0.3 eV, the lowest energy that is looked at, so no onset is given. A clear window, in which it stays under 1 just above the plasmon, is looked for only where the plasmon lies under 5 eV.", "Between 0.5 and 5 eV, a small sphere of it in water absorbs with its most prominent peak at 1.70 eV, where its cross-section for each volume is 14 μm² per μm³ and ε is −1.6 + 8.8i for the polarisation that absorbs most. By 5 eV that cross-section has risen further, to 71. The sphere's plasmon needs ε₁ near −3.5 and a small ε₂.", "From 3.13 eV to 3.77 eV, ε₁ is negative for one polarisation and positive for another, and that is the widest of several such stretches. But to count as hyperbolic it has to be larger in size than ε₂ in both, and no such range is 0.05 eV wide. Within that stretch it comes nearest at 3.35 eV, where ε is −1.8 + 13i across c and 1.9 + 14i along c."]}, "run_times": {"this_property": ["r²SCAN single point with independent-particle optics (10 atoms, 256 k-points, 128-point k-mesh for the optics, 154 bands, k·p interpolation between the k-points): 2.0 min on 4 vCPUs (AMD EPYC)."]}}